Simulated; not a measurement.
{"formula": "AgCoCr4Se8", "space_group": "F-43m", "property": "plasma frequency and Fermi velocity", "method": {"name": "r²SCAN", "program": "The DFT code and BoltzTraP2 26.3.1", "known_error": "In our tests on 28 metals, its plasma frequencies missed the measured ones by 13% in the median and were mostly too high, most of all in the magnets Fe and FeSn, at 1.7 and 2.6 times the measured."}, "notes": ["BoltzTraP2 interpolated the bands from 35 irreducible k-points. The sums over the Fermi surface are at 300 K, without spin–orbit coupling. The plasma frequency is Drude's, unscreened. All electrons are taken to have one mean free path λ, which isn't calculated. Correlations that make electrons heavier are left out.", "These are the figures of the magnetic order that is given, and can change much with that order.", "The remaining notes are on the crystal's structure and ground state.", "Without a U, r²SCAN can turn an insulating sulfide or selenide with moments into a metal, as r²SCAN did GaV₄S₈ in our tests, though most such metals had no gap in HSE06 either.", "r²SCAN can give a metal moments that are too large, or that the real one lacks, and can choose the wrong order."], "caution": "The crystal's structure or ground state is in some doubt; see the notes after the results.", "structure": {"cell": {"a": 10.556}, "sites": [["Ag", "4a", 0, 0, 0], ["Co", "4c", 0.25, 0.25, 0.25], ["Cr", "16e", 0.6254, 0.6254, 0.6254], ["Se", "16e", 0.3821, 0.3821, 0.3821], ["Se", "16e", 0.8617, 0.8617, 0.8617]], "relaxed_in": "r²SCAN", "starting_structure": "a calculated one, made by putting other elements into a structure from the Materials Project or the Crystallography Open Database and relaxing it with the learned potential PET-OMat"}, "values": {"plasma_frequency_eV": 2.0, "rms_fermi_velocity_1e5_m_per_s": 2.7, "resistivity_times_mean_free_path_1e-16_ohm_m2": 36.7, "spin_polarisation_of_current_percent": -15}, "ground_state": {"method": "r²SCAN", "program": "dft", "energy_above_hull_meV_per_atom": 7, "magnetic_order": "ferrimagnetic"}, "notes_on_the_results": {"notes": ["The mean plasma frequency is 1.30 eV for the majority spin and 1.52 eV for the minority spin, which add in squares. In these sums the two spins have 0.34 and 0.11 states per eV and atom, with root-mean-square velocities of 2.02 and 4.16 × 10⁵ m/s. With one relaxation time, the current's spin polarisation is 15%, in favour of the minority spin.", "The remaining notes are on the crystal's structure and ground state.", "The Co ions lie on a symmetry axis and, by a rough count from the net moment, may have their d level partly filled, and no run started from a Jahn–Teller distortion that alternates from ion to ion. So r²SCAN could have missed a gap that needs such a distortion, or an order of the orbitals or charges.", "The ground state's Fermi level lies about 0.4 eV below a gap of about 0.4 eV, with 1 hole between them for every 14 atoms."]}, "run_times": {"this_property": ["r²SCAN single point with band energies, 3 runs (14 atoms, 7×7×7 k-mesh, spin-polarised): from 21 s (bands at 20 k-points) to 1.8 min (bands at 320 k-points) on 16 vCPUs (AMD EPYC), summing to 2.6 min.", "BoltzTraP2, band interpolation and Boltzmann transport, 2 runs (14 atoms): 4 s (7 bands, 20 irreducible k-points) and 4 s (8 bands, 35 irreducible k-points) on 4 vCPUs (Intel Xeon).", "Together these used 42 vCPU-minutes."]}}